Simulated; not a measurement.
{"formula": "Cs2CoSe2", "space_group": "Ibam", "property": "lattice thermal conductivity", "of": {"temperature_K": 600}, "method": {"name": "the phonons' Boltzmann equation by relaxation times, with three-phonon and isotope scattering but none by spins, and wave-like tunnelling between branches, on forces from r²SCAN+rVV10", "program": "The DFT code and phono3py 4.13, with our own scripts for the force constants", "known_error": "In our tests near 300 K, some in PBEsol, crystals that were too anharmonic for this method or had imaginary modes came out at 0.3 to 4 times the measured value."}, "notes": ["The crystal is taken as perfectly ordered, and any mixing of its elements on one kind of site, as in a solid solution, would usually lower the conductivity, and greatly if their masses differ widely.", "The forces are those of the antiferromagnetic state that was calculated, at 0 K. Heat that the spins carry is left out, and so is their scattering of phonons. That scattering would lower the lattice's part, above all where the spins are disordered. In our test at 300 K, MnF₂, MnO and MnTe, and NiO and Fe₂O₃ with a U, came out at 0.7 to 1.4 times their measured conductivities, but Cr₂O₃ at 3.4 times.", "Wavevectors q are in the reciprocal axes of the conventional cell. After ≡ comes the shortest equivalent one.", "The remaining notes are on the crystal's structure and ground state.", "Without a U, the gap in r²SCAN+rVV10 of a compound with moments on an open d shell can be several times too narrow.", "r²SCAN+rVV10 can choose the wrong magnetic order, or give one to a crystal that really has none."], "caution": "Some of these results are doubtful; see the notes after them.", "values": {"conductivity_W_per_m_K": null}, "structure": {"cell": {"a": 7.385, "b": 14.222, "c": 6.523}, "sites": [["Cs", "8j", 0.1642, 0.3513, 0], ["Co", "4a", 0, 0, 0.25], ["Se", "8j", 0.1698, 0.0936, 0]], "relaxed_in": "r²SCAN+rVV10", "starting_structure": "a calculated one from the Materials Project"}, "ground_state": {"method": "r²SCAN+rVV10", "program": "dft", "energy_above_hull_meV_per_atom": 0, "magnetic_order": "antiferromagnetic"}, "notes_on_the_results": {"notes": ["The conductivity isn't settled, since the fitted force constants give imaginary phonons, among them one of 3i cm⁻¹ at q = (0, 2/3, 0) (in the Brillouin zone of Ibam), moving the atoms mostly along c, with 52% of its kinetic energy on Cs, 35% on Se and 13% on Co, which may be the fit's error or a real instability.", "With the imaginary modes simply left out, phono3py gives 0.55 W/(m K) at 600 K, as a mean over directions, with principal values from 0.30 to 0.90. That is by relaxation times and tunnelling, and without four-phonon scattering. It may be far off, and counts as no value. In our test in DFT, five real crystals with modes of up to 110i cm⁻¹ came out at 0.3 to 1.9 times their measured conductivities.", "Its harmonic spectrum, by frozen waves, leaves it unsettled whether any mode is imaginary. The lowest came out at 3i cm⁻¹ at the zone-boundary point q = (0, 0, 1) ≡ (0, 1, 0)."]}, "run_times": {"this_property": ["Drawing of randomly displaced supercells: 2 s on 4 vCPUs (AMD EPYC).", "r²SCAN+rVV10 single point, 68 runs (spin-polarised): from 33 s (60 atoms, 3 k-points) to 4.1 min (100 atoms, 6 k-points) on 16 vCPUs (AMD EPYC), summing to 93 min.", "PBEsol+U single point, 4 runs (20 atoms, spin-polarised): from 15 s (8 k-points, light settings) to 22 s (18 k-points) on 4 vCPUs (AMD EPYC), summing to 75 s.", "PBEsol+U single point (20 atoms, 64 k-points, spin-polarised): 17 s on 16 vCPUs (AMD EPYC).", "PBEsol+U search for the lowest filling of the orbitals, 2 runs (20 atoms, 4 k-points, spin-polarised, light settings): 20 to 50 s each on 4 vCPUs (AMD EPYC).", "PBEsol+U relaxation (20 atoms, 18 k-points, spin-polarised, 5 steps): 15 s on 16 vCPUs (AMD EPYC).", "PBEsol+U single point with band energies, 3 runs (20 atoms, 64 k-points, spin-polarised): from 21 s (bands at 10 k-points) to 45 s (bands at 36 k-points) on 16 vCPUs (AMD EPYC), summing to 96 s.", "PBEsol+U DFPT permittivity and Born charges with their ground state (20 atoms, 24 k-points, further k-points of its own for the field's response, spin-polarised): 3.0 min on 16 vCPUs (AMD EPYC).", "phono3py, harmonic phonons, after a fit of force constants to given forces (10 atoms, 990 q-points): 37 s on 16 vCPUs (AMD EPYC).", "phono3py, phonon Boltzmann transport by relaxation times with three-phonon scattering, after a fit of force constants to given forces (10 atoms, 990 q-points): 2.2 min on 16 vCPUs (AMD EPYC).", "Together these used 27 vCPU-hours."]}}